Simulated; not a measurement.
{"formula": "Sr2CaPt4Ga3", "space_group": "P-4m2", "property": "relaxed structure and formation energy", "method": {"name": "r²SCAN", "program": "our DFT code", "known_error": "On alloys and other crystals with few anions or none in our tests, it missed measured formation enthalpies by 0.05 eV per atom and volumes by 1.5% on average. Its competing phases and elements may have used any of our builds. Put on one zero, their energies agreed within 0.13 meV per atom in nine of ten, but about one magnetic run in fifty ended in another state."}, "notes": ["A learned potential took the relaxation's first steps, and DFT finished it. No distortion of lower symmetry was looked for, except any that an order of spins or orbitals brings, so the crystal may be unstable against one.", "The values with spin–orbit coupling rest on a further run, with no atom moved. All the others leave it out. In our tests on six compounds, our DFT code and VASP differed by 0.01 eV per atom on average in the coupling's effect on the formation energy.", "The hull is built from a list of measured and predicted phases of these elements, in the same method. Most of those were relaxed by a learned potential and then loosely by DFT, which in a few left the potential's cell as it was.", "In our tests the cohesive energies of 22 transition metals missed by 0.4 eV per atom on average, and a compound carries its elements' errors in proportion.", "The states at the Fermi level are averaged over about 0.1 eV.", "A label such as Pt1 counts that element's sites, in the structure's order.", "The formation energy is relative to fcc Sr (ferromagnetic in r²SCAN, unlike the real metal; the moments lower that metal by about 8 meV per Sr atom), fcc Ca, fcc Pt and α-Ga.", "Our list of phases has no other structure of this formula, so none was compared."], "values": {"formation_energy_eV_per_atom": -0.907, "energy_above_hull_meV_per_atom": 60, "cohesive_energy_eV_per_atom": 4.6, "band_gap_eV": 0.0, "states_at_fermi_level_per_eV_per_atom": 0.49, "unenhanced_sommerfeld_coefficient_mJ_per_K2_per_mol_of_atoms": 1.15, "density_g_per_cm3": 9.46, "volume_Å3_per_atom": 21.14, "magnetic_order": "none", "formation_energy_with_spin_orbit_eV_per_atom": -0.874, "band_gap_with_spin_orbit_eV": 0.0, "states_at_fermi_level_with_spin_orbit_per_eV_per_atom": 0.5, "dimensions_of_bonding": 3, "is_polar": false, "nearest_neighbours_Å": {"Pt–Ga": 2.53, "Ca–Pt": 2.78, "Sr–Pt": 3.34}, "neighbours": {"Sr": "8 Pt (4 at 3.34 and 4 at 3.36 Å), 6 Ga (4 at 3.34 and 2 at 3.69 Å) and 2 Ca at 3.69 Å", "Ca": "4 Pt at 2.78 Å, 4 Ga at 3.09 Å and 4 Sr at 3.69 Å [distorted cuboctahedron]", "Pt1 and Pt2": "4 Ga at 2.54 Å, 4 Pt at 3.09 Å and 4 Sr at 3.36 Å [distorted cuboctahedron]", "Pt3": "3 Ga (1 at 2.53 and 2 at 2.78 Å), 2 Ca at 2.78 Å and 4 Sr at 3.34 Å", "Ga1": "4 Pt at 2.78 Å, 4 Ca at 3.09 Å and 4 Sr at 3.69 Å [distorted cuboctahedron]", "Ga2": "5 Pt (1 at 2.53 and 4 at 2.54 Å) and 4 Sr at 3.34 Å"}, "lowest_mixture_of_other_formulas": [{"formula": "SrPt2Ga2", "space_group": "P4/nmm", "share_of_atoms": 0.5, "formation_energy_eV_per_atom": -0.935, "structure_is_from": "Alexandria"}, {"formula": "Ca2Pt2Ga", "space_group": "C2/c", "share_of_atoms": 0.25, "formation_energy_eV_per_atom": -1.052, "structure_is_from": "the Materials Project"}, {"formula": "Sr2Pt2Ga", "space_group": "C2/c", "share_of_atoms": 0.25, "formation_energy_eV_per_atom": -0.946, "structure_is_by_analogy": true}], "energy_above_that_mixture_meV_per_atom": 60}, "structure": {"cell": {"a": 4.372, "c": 11.059}, "sites": [["Sr", "2g", 0, 0.5, 0.2691], ["Ca", "1a", 0, 0, 0], ["Pt", "1c", 0.5, 0.5, 0.5], ["Pt", "1d", 0, 0, 0.5], ["Pt", "2g", 0, 0.5, 0.8447], ["Ga", "1b", 0.5, 0.5, 0], ["Ga", "2g", 0, 0.5, 0.6161]], "relaxed_in": "r²SCAN", "before_relaxation": {"source": "a calculated one from the Alexandria database", "space_group": "P-4m2", "cell": {"a": 4.409, "c": 11.171}, "sites": [["Sr", "2g", 0, 0.5, 0.2704], ["Ca", "1a", 0, 0, 0], ["Pt", "1c", 0.5, 0.5, 0.5], ["Pt", "1d", 0, 0, 0.5], ["Pt", "2g", 0, 0.5, 0.8448], ["Ga", "1b", 0.5, 0.5, 0], ["Ga", "2g", 0, 0.5, 0.6163]]}}, "notes_on_the_results": {"notes": ["No lower state came from starting with parallel or opposed spins."]}, "run_times": {"relaxation_and_ground_state": ["The learned potential PET-MAD, first guess at the structure, which DFT may not use (10 atoms): 13 s on 4 vCPUs (AMD EPYC).", "Our DFT code, r²SCAN single point, 8 runs: from 14 s (10 atoms, 144 k-points, light settings) to 52 s (20 atoms, 72 k-points, spin-polarised, light settings) on 4 vCPUs (AMD EPYC), summing to 3.1 min.", "Our DFT code, r²SCAN single point, 2 runs (20 atoms, 72 k-points, spin-polarised, light settings): 15 to 24 s each on 16 vCPUs (AMD EPYC).", "Our DFT code, r²SCAN relaxation (10 atoms, 196 k-points, 5 steps): 13 s on 16 vCPUs (AMD EPYC).", "Our DFT code, r²SCAN single point with band energies (10 atoms, 200 k-points, bands at 121 k-points): 17 s on 16 vCPUs (AMD EPYC).", "Our DFT code, r²SCAN single point with density of states (10 atoms, 147 k-points, 1,176-point k-mesh for the density of states): 16 s on 16 vCPUs (AMD EPYC).", "Our DFT code, r²SCAN+SOC single point with density of states (10 atoms, 147 k-points, 1,176-point k-mesh for the density of states): 44 s on 16 vCPUs (AMD EPYC).", "Together these used 48 vCPU-minutes."]}}